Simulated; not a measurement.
{"material": "MnNi₃ on 4H-SiC(000-1)", "family": "contacts to silicon carbide", "design": {"semiconductor": "4H-SiC", "face": "(000-1)", "contact": "MnNi3"}, "name": "MnNi₃ on 4H-SiC(000-1)", "semiconductor": "4H-SiC", "semiconductor_face": "(000-1)", "contact": "MnNi3", "contact_structure": "relaxed from COD 1523338", "contact_space_group": "Pm-3m", "spin": "parallel moments", "terminating_element": null, "segregated_element": null, "method": "Periodic cells of alternating semiconductor and contact, each with two interfaces and its own orientation of the contact, which takes the strain. The learned potential PET-MAD chose each cell's endings and arrangement. Our DFT code then relaxed all but the semiconductor's middle in r²SCAN (PAW, 480 eV). A barrier joins r²SCAN's Fermi level to the bulk's HSE06 band edges through the electrostatic potential in that middle, with spin–orbit coupling in the valence edge. It is the named face's, and the interface energy is the mean of that face's and the opposite one's. The interface energy is against the bulk semiconductor and the strained contact, whose strain energy is the learned potential's, at the chemical potentials given, which are in the middle of any range that is left free, and against the pure element for any added atoms. That with no reservoir has each cell at the potentials that favour it least, of those that the two crystals allow. A relaxation has settled once its forces are under 0.12 eV/Å and the next step promises under 0.03 eV, or once they are under 0.35 eV/Å and two steps have gained under 0.03 eV.", "check_against_measurements": {"summary": "This method failed its comparison with measurements on such contacts. Against 8 published barriers of cleanly laid or reacted contacts on bare 6H-SiC, it was 0.39 eV off (root mean square), and 0.18 eV too high on average. Seven more, on oxygen-covered 3C-SiC, were 0.71 eV too low. Over all 15, the difference between two contacts was 0.51 eV off, which is worse than the 0.41 eV of predicting none, and had the right sign in only 12 of 23 pairs that differ by 0.2 eV or more. Most compounds, and interface energies, are unchecked. The calculated gaps are 0.11 to 0.14 eV under the measured ones in Hara's thesis (Kyoto University). So these values are this method's, and aren't known to be a real contact's.", "properties": {}}, "notes": ["with one cell, the barrier is that of the arrangement found, and another search could give a different one", "on this polar face the barrier is rough, as the potential's slope in the semiconductor's middle is followed in a straight line to the face", "manganese's chemical potential is against its body-centred cubic crystal with parallel spins, and not the real α-Mn", "every interface is clean and at 0 K; the search lets the outer 3 to 4 Å of each crystal mix, which for a reactive metal can take up most or all of the contact, as that may be only 11 Å thick", "the search is short and can miss the lowest arrangement, and the barriers have no image lowering or band bending", "the k-mesh is shifted to leave out the zone's centre, so states at a band's very edge aren't sampled; a negative barrier means that the Fermi level lies in the band, and its size is rough", "VASP supplied the band edges' small steps from the k-mesh to the true extrema, and the spin–orbit shift", "the learned potential has no spin; in r²SCAN the moments were set parallel and no other order was tried, though the real crystal may be antiferromagnetic or nonmagnetic", "the search could add or remove outer atoms, so the element that meets the contact needn't be the one that usually ends this face"], "caution": "Some of these results are doubtful; see the notes after them.", "electron_barrier_eV": 0.49, "hole_barrier_eV": 2.64, "hse06_band_gap_eV": 3.14, "interface_energy_J_per_m2": 2.06, "interface_energy_with_no_reservoir_J_per_m2": 2.51, "values_are": "means over the cells", "cells_without_a_result": 1, "barrier_standard_error_eV": 0.27, "barrier_standard_error_is": "from the 0.27 eV by which such a contact's cells usually scatter", "chemical_potentials_against_the_elements_eV": {"Si": -0.36, "C": -0.36, "Mn": -0.54, "Ni": -0.18}, "cells": [{"contact_face": "(100)", "contact_strains_percent": [6.2, 2.2], "area_angstrom2": 41.0, "formula": "C38Mn16Ni39Si40", "electron_barrier_eV": 0.49, "hole_barrier_eV": 2.64, "interface_energy_J_per_m2": 2.06, "rough_electron_barrier_at_the_opposite_face_eV": 1.72, "k_mesh": [6, 4, 1], "largest_force_eV_per_angstrom": 0.359, "relaxation_settled": false, "thickest_mixed_layer_angstrom": 0.3, "contact_atoms": 55, "contact_atoms_over_3.6_angstrom_from_the_semiconductors": 31, "structure_from_the_learned_potential": {"lattice_angstrom": [[4.614, 2.664, 0.0], [-6.152, 5.327, 0.0], [-1.894, -1.452, 33.817]], "species": ["Mn", "Ni", "Ni", "Mn", "Ni", "Mn", "Ni", "Ni", "Ni", "Ni", "Ni", "Ni", "Ni", "Ni", "Ni", "Mn", "C", "C", "C", "Mn", "Mn", "Si", "Si", "Si", "Si", "Si", "C", "C", "C", "C", "C", "Si", "Si", "Si", "Si", "Si", "C", "C", "C", "C", "C", "Si", "Si", "Si", "Si", "Si", "C", "C", "C", "C", "C", "Si", "Si", "Si", "Si", "Si", "C", "C", "C", "C", "C", "Si", "Si", "Si", "Si", "Si", "C", "C", "C", "C", "C", "Si", "Si", "Si", "Si", "Si", "C", "C", "C", "C", "C", "Si", "Si", "Si", "Si", "Si", "C", "C", "C", "C", "C", "Mn", "Si", "Si", "Si", "Si", "Si", "Mn", "Ni", "Mn", "Mn", "Ni", "Ni", "Ni", "Ni", "Ni", "Ni", "Ni", "Ni", "Mn", "Ni", "Ni", "Ni", "Mn", "Mn", "Ni", "Ni", "Ni", "Ni", "Ni", "Ni", "Ni", "Ni", "Ni", "Mn", "Mn", "Mn", "Ni", "Ni", "Ni", "Ni", "Ni", "Ni"], "cartesian_positions_angstrom": [[-0.126, 2.335, -13.382], [2.187, 3.647, -13.34], [-1.42, 4.614, -13.306], [-2.721, 6.799, -13.374], [-5.015, 5.487, -13.328], [-3.777, 3.266, -13.106], [-1.877, 2.762, -11.823], [0.378, 3.985, -11.802], [-3.231, 5.123, -11.764], [-1.02, 6.45, -11.742], [-0.632, 0.605, -11.762], [1.695, 1.898, -11.741], [-1.463, 4.599, -10.2], [-4.967, 5.552, -10.108], [2.234, 3.608, -10.097], [0.849, 5.824, -10.116], [-1.957, 2.778, -9.898], [0.401, 4.035, -9.833], [-1.04, 6.483, -9.802], [-2.823, 6.875, -9.689], [-0.174, 2.296, -9.688], [-4.619, 6.144, -7.963], [3.024, 3.54, -7.938], [-1.488, 6.203, -7.837], [-3.114, 3.526, -7.89], [0.013, 3.614, -7.806], [-0.008, 1.763, -7.365], [-3.086, 7.086, -7.335], [-1.558, 4.436, -7.246], [-4.614, 4.437, -7.171], [1.55, 4.435, -7.176], [-0.003, 1.78, -5.393], [-4.612, 4.444, -5.321], [-3.076, 7.1, -5.386], [1.545, 4.441, -5.321], [-1.548, 4.44, -5.339], [1.536, 0.905, -4.744], [-3.076, 3.553, -4.701], [-1.548, 6.218, -4.724], [3.09, 3.544, -4.743], [-0.005, 3.546, -4.73], [1.538, 0.888, -2.832], [-3.076, 3.552, -2.832], [-1.538, 6.215, -2.832], [3.076, 3.552, -2.832], [0.0, 3.552, -2.832], [-3.076, 5.327, -2.209], [-1.538, 2.664, -2.209], [0.0, 5.327, -2.209], [0.0, 0.0, -2.209], [1.538, 2.664, -2.209], [-3.076, 5.327, -0.315], [-1.538, 2.664, -0.315], [0.0, 5.327, -0.315], [0.0, 0.0, -0.315], [1.538, 2.664, -0.315], [1.538, 0.888, 0.315], [-3.076, 3.552, 0.315], [-1.538, 6.215, 0.315], [3.076, 3.552, 0.315], [0.0, 3.552, 0.315], [1.538, 0.888, 2.203], [-3.076, 3.552, 2.203], [-1.538, 6.215, 2.203], [3.076, 3.552, 2.203], [0.0, 3.552, 2.203], [0.0, 1.776, 2.826], [-4.614, 4.44, 2.826], [-3.076, 7.103, 2.826], [1.538, 4.44, 2.826], [-1.538, 4.44, 2.826], [-0.0, 1.778, 4.729], [-4.613, 4.443, 4.71], [-3.075, 7.099, 4.714], [1.535, 4.437, 4.707], [-1.532, 4.441, 4.724], [1.54, 0.888, 5.368], [-3.08, 3.547, 5.324], [-1.529, 6.22, 5.361], [3.063, 3.544, 5.335], [0.012, 3.56, 5.389], [-3.08, 3.542, 7.185], [3.045, 3.535, 7.201], [-1.548, 6.222, 7.244], [-4.623, 6.187, 7.251], [-0.019, 3.536, 7.295], [-1.57, 2.639, 7.79], [-3.045, 5.283, 7.841], [-0.048, 0.034, 7.858], [1.553, 2.617, 7.958], [0.013, 5.381, 7.944], [0.759, 4.021, 9.65], [-1.549, 2.66, 9.664], [-2.85, 4.999, 9.71], [-0.209, 0.357, 9.739], [-0.324, 6.092, 9.801], [1.923, 1.956, 9.836], [-4.593, 5.324, 11.068], [-2.283, 6.658, 11.056], [-1.004, 4.381, 11.051], [2.549, 3.643, 11.137], [-3.226, 3.152, 11.197], [0.164, 2.198, 11.155], [-0.529, 6.171, 12.761], [2.073, 1.79, 12.704], [-2.733, 4.91, 12.796], [-0.258, 0.428, 12.734], [0.719, 4.01, 12.794], [-1.493, 2.738, 12.858], [-4.61, 5.363, 14.187], [-2.304, 6.695, 14.32], [-3.341, 3.129, 14.305], [0.309, 2.198, 14.31], [2.586, 3.52, 14.214], [-1.008, 4.476, 14.513], [-0.46, 6.367, 15.855], [-1.554, 2.555, 15.829], [2.064, 1.782, 15.895], [0.912, 3.974, 15.844], [-0.237, 0.465, 15.888], [-2.936, 4.925, 15.849], [-3.312, 3.117, 17.412], [0.258, 2.262, 17.408], [-2.279, 6.657, 17.394], [-1.008, 4.456, 17.161], [2.553, 3.613, 17.536], [-4.581, 5.306, 17.54], [-0.533, 6.124, 18.962], [-1.485, 2.788, 18.976], [2.075, 1.785, 18.922], [0.681, 4.037, 18.99], [-0.246, 0.454, 18.916], [-2.695, 4.886, 18.954]]}, "structure_relaxed_in_r2scan": {"lattice_angstrom": [[4.614, 2.664, 0.0], [-6.152, 5.327, 0.0], [-1.729, -1.334, 35.142]], "species": ["Mn", "Ni", "Ni", "Mn", "Ni", "Mn", "Ni", "Ni", "Ni", "Ni", "Ni", "Ni", "Ni", "Ni", "Ni", "Mn", "C", "C", "C", "Mn", "Mn", "Si", "Si", "Si", "Si", "Si", "C", "C", "C", "C", "C", "Si", "Si", "Si", "Si", "Si", "C", "C", "C", "C", "C", "Si", "Si", "Si", "Si", "Si", "C", "C", "C", "C", "C", "Si", "Si", "Si", "Si", "Si", "C", "C", "C", "C", "C", "Si", "Si", "Si", "Si", "Si", "C", "C", "C", "C", "C", "Si", "Si", "Si", "Si", "Si", "C", "C", "C", "C", "C", "Si", "Si", "Si", "Si", "Si", "C", "C", "C", "C", "C", "Mn", "Si", "Si", "Si", "Si", "Si", "Mn", "Ni", "Mn", "Mn", "Ni", "Ni", "Ni", "Ni", "Ni", "Ni", "Ni", "Ni", "Mn", "Ni", "Ni", "Ni", "Mn", "Mn", "Ni", "Ni", "Ni", "Ni", "Ni", "Ni", "Ni", "Ni", "Ni", "Mn", "Mn", "Mn", "Ni", "Ni", "Ni", "Ni", "Ni", "Ni"], "cartesian_positions_angstrom": [[-0.27, 2.234, -13.709], [2.015, 3.572, -13.652], [-1.548, 4.476, -13.617], [-2.843, 6.682, -13.668], [-5.162, 5.343, -13.655], [-3.908, 3.13, -13.644], [-2.053, 2.685, -12.03], [0.282, 3.969, -11.948], [-3.377, 4.923, -11.968], [-1.074, 6.309, -11.896], [-0.793, 0.47, -11.986], [1.481, 1.795, -11.974], [-1.507, 4.479, -10.39], [-5.102, 5.377, -10.241], [2.092, 3.596, -10.23], [0.702, 5.754, -10.189], [-2.072, 2.734, -10.118], [0.274, 3.923, -9.685], [-1.148, 6.311, -9.726], [-3.038, 6.732, -10.227], [-0.22, 2.063, -10.148], [-4.644, 6.146, -8.004], [3.009, 3.545, -7.964], [-1.484, 6.215, -7.875], [-3.107, 3.529, -7.879], [0.026, 3.615, -7.849], [-0.012, 1.775, -7.338], [-3.088, 7.084, -7.331], [-1.559, 4.435, -7.258], [-4.609, 4.445, -7.181], [1.554, 4.443, -7.176], [0.004, 1.781, -5.387], [-4.61, 4.443, -5.328], [-3.066, 7.1, -5.388], [1.547, 4.437, -5.329], [-1.55, 4.442, -5.359], [1.546, 0.899, -4.73], [-3.073, 3.547, -4.695], [-1.536, 6.211, -4.71], [3.091, 3.55, -4.726], [-0.009, 3.557, -4.719], [1.538, 0.888, -2.832], [-3.076, 3.552, -2.832], [-1.538, 6.215, -2.832], [3.076, 3.552, -2.832], [0.0, 3.552, -2.832], [-3.076, 5.327, -2.209], [-1.538, 2.664, -2.209], [0.0, 5.327, -2.209], [0.0, 0.0, -2.209], [1.538, 2.664, -2.209], [-3.076, 5.327, -0.315], [-1.538, 2.664, -0.315], [0.0, 5.327, -0.315], [0.0, 0.0, -0.315], [1.538, 2.664, -0.315], [1.538, 0.888, 0.315], [-3.076, 3.552, 0.315], [-1.538, 6.215, 0.315], [3.076, 3.552, 0.315], [0.0, 3.552, 0.315], [1.538, 0.888, 2.203], [-3.076, 3.552, 2.203], [-1.538, 6.215, 2.203], [3.076, 3.552, 2.203], [0.0, 3.552, 2.203], [0.0, 1.776, 2.826], [-4.614, 4.44, 2.826], [-3.076, 7.103, 2.826], [1.538, 4.44, 2.826], [-1.538, 4.44, 2.826], [0.002, 1.772, 4.72], [-4.62, 4.444, 4.715], [-3.076, 7.1, 4.714], [1.539, 4.432, 4.709], [-1.544, 4.441, 4.723], [1.542, 0.889, 5.364], [-3.088, 3.541, 5.336], [-1.539, 6.219, 5.366], [3.072, 3.547, 5.341], [0.005, 3.555, 5.374], [-3.079, 3.542, 7.214], [3.061, 3.545, 7.22], [-1.555, 6.228, 7.257], [-4.61, 6.19, 7.254], [-0.028, 3.537, 7.261], [-1.559, 2.646, 7.84], [-3.053, 5.28, 7.865], [-0.027, 0.042, 7.865], [1.569, 2.617, 7.928], [-0.011, 5.386, 7.932], [0.846, 4.037, 9.555], [-1.49, 2.689, 9.766], [-2.885, 5.008, 9.756], [-0.134, 0.355, 9.754], [-0.386, 6.055, 9.871], [2.006, 1.975, 9.868], [-4.583, 5.352, 11.38], [-2.269, 6.675, 11.114], [-1.023, 4.423, 11.452], [2.643, 3.61, 11.457], [-3.218, 3.186, 11.209], [0.226, 2.196, 11.199], [-0.465, 6.25, 12.993], [2.08, 1.787, 12.996], [-2.808, 4.93, 13.022], [-0.193, 0.445, 13.024], [0.812, 4.016, 12.982], [-1.498, 2.684, 13.06], [-4.58, 5.351, 14.739], [-2.269, 6.68, 14.697], [-3.301, 3.128, 14.69], [0.302, 2.242, 14.696], [2.592, 3.555, 14.716], [-0.975, 4.474, 14.711], [-0.474, 6.232, 16.403], [-1.503, 2.685, 16.391], [2.092, 1.799, 16.412], [0.81, 4.02, 16.402], [-0.224, 0.468, 16.404], [-2.776, 4.898, 16.396], [-3.295, 3.126, 18.094], [0.294, 2.244, 18.093], [-2.266, 6.678, 18.095], [-0.988, 4.459, 18.089], [2.6, 3.576, 18.104], [-4.577, 5.342, 18.09], [-0.472, 6.23, 19.8], [-1.501, 2.694, 19.786], [2.083, 1.789, 19.78], [0.794, 4.024, 19.805], [-0.209, 0.462, 19.784], [-2.786, 4.9, 19.786]]}}], "notes_on_the_results": {"notes": ["the relaxation of cell 1 stopped before it had settled, so those values aren't a fully relaxed interface's", "the search could add or remove atoms at the chemical potentials given, as if from a reservoir, and the interface energy includes what that gained; had the two crystals been their only source, with pure elements left over, the same cells would give 2.51 J/m², or less if those elements reacted in turn"]}, "run_times": ["structure search with the learned potential PET-MAD, 3 runs (79 to 200 atoms): 465 to 990 s each on 16 vCPUs (AMD EPYC).", "r²SCAN relaxation in our DFT code, with no result: 6,733 s on 16 vCPUs (AMD EPYC).", "r²SCAN relaxation in our DFT code (133 atoms): 3,334 s on 16 vCPUs (AMD EPYC).", "r²SCAN single point in our DFT code (133 atoms): 319 s on 16 vCPUs (AMD EPYC)."]}